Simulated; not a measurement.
{"formula": "CuCoFeF6", "space_group": "P4_2nm", "property": "phonon spectrum", "method": {"name": "harmonic phonons by finite displacements in r²SCAN+U", "program": "The DFT code for the forces and phonopy 4.13 for the dynamical matrices, with our own scripts for the force constants, their interpolation and the sums", "known_error": "In our tests of r²SCAN on magnetic insulators, mostly with a U, the highest optical frequency at Γ, without any longitudinal shift, was typically 1% from the measured one and at worst 35% (17 crystals), and the entropy, which lacks the spins' part, up to 22% too low (4). Those tests had phonopy's usual interpolation, and not this one, which hasn't been tested against measurement. It's least sure for the softest sound waves, which it can make too stiff or too soft, and so for the displacements, above all in layers, chains or molecules."}, "notes": ["The force constants are from frozen waves at 6 distinct wavevectors, on a superlattice that is at least 9 Å across.", "The LO–TO splitting is from Born charges and ε∞ found by perturbation theory with PBEsol+U, on the crystal as relaxed in PBEsol+U, with a U of 3.32 eV on Co, 7 eV on Cu and 3.5 eV on Fe, so the longitudinal modes and the highest frequency are less sure than the rest.", "The optical frequencies at Γ are without the shift of the longitudinal modes.", "On a superlattice under 10 Å across the displacements may be off by 5% or more, since it has few of the long waves on which they rest.", "The sums over the modes are given whether or not the crystal survives to each temperature, and leave out anharmonicity, thermal expansion and the spins' part.", "The forces are those of its calculated ferrimagnetic order at 0 K.", "An instability between the calculated wavevectors could be missed, as could a weak one to a uniform strain.", "The Debye temperature is that of a Debye spectrum with the same mean frequency, and can lie far from the usual one, which rests on the sound waves.", "The remaining notes are on the crystal's structure and ground state.", "r²SCAN+U can choose the wrong magnetic order, or give one to a crystal that really has none."], "caution": "The crystal's structure or ground state is in some doubt; see the notes after the results.", "structure": {"cell": {"a": 4.631, "c": 9.775}, "sites": [["Cu", "2a", 0, 0, 0], ["Co", "2a", 0, 0, 0.3337], ["Fe", "2a", 0, 0, 0.6667], ["F", "4c", 0.1983, 0.1983, 0.1699], ["F", "4c", 0.2036, 0.2036, 0.4985], ["F", "4c", 0.1984, 0.1984, 0.8316]], "relaxed_in": "r²SCAN+U (U = 2.3 eV on Co and 2.5 eV on Fe)", "starting_structure": "a calculated one from the Alexandria database"}, "values": {"has_imaginary_modes": false, "highest_frequency_cm-1": 523, "optical_frequencies_at_gamma_cm-1": [65, 71, 71, 95, 95, 122, 135, 135, 149, 153, 163, 163, 179, 179, 186, 186, 190, 201, 205, 205, 210, 213, 238, 238, 239, 239, 251, 260, 260, 294, 294, 307, 307, 311, 314, 326, 349, 361, 372, 373, 394, 409, 409, 416, 416, 431, 431, 432, 434, 500, 503], "highest_longitudinal_frequency_at_gamma_cm-1": 510, "frequencies_at_zone_boundary_cm-1": {"Z": [23, 23, 50, 50, 89, 89, 106, 106, 123, 123, 130, 130, 156, 156, 169, 169, 180, 180, 188, 188, 195, 195, 207, 207, 232, 232, 244, 244, 253, 253, 258, 258, 278, 278, 310, 310, 316, 316, 356, 356, 368, 368, 384, 384, 406, 406, 421, 421, 429, 429, 435, 435, 500, 500], "A": [50, 50, 74, 74, 93, 93, 99, 99, 137, 140, 147, 147, 148, 150, 155, 156, 158, 163, 165, 166, 176, 176, 201, 201, 241, 241, 243, 251, 267, 267, 291, 291, 298, 302, 306, 306, 325, 330, 334, 334, 344, 350, 400, 404, 406, 406, 419, 419, 428, 428, 451, 488, 490, 494], "M": [60, 60, 76, 76, 79, 79, 101, 101, 115, 115, 138, 138, 153, 153, 155, 155, 165, 165, 171, 171, 209, 209, 213, 213, 222, 222, 235, 235, 255, 255, 303, 303, 303, 303, 311, 311, 324, 324, 327, 327, 348, 348, 403, 403, 408, 408, 415, 415, 429, 429, 462, 462, 491, 491], "X": [86, 86, 106, 106, 110, 110, 121, 121, 129, 129, 135, 135, 164, 164, 167, 167, 178, 178, 193, 193, 194, 194, 197, 197, 210, 210, 242, 242, 252, 252, 261, 261, 297, 297, 311, 311, 322, 322, 326, 326, 343, 343, 347, 347, 377, 377, 408, 408, 464, 464, 485, 485, 512, 512], "R": [96, 96, 102, 102, 104, 104, 117, 117, 127, 127, 157, 157, 162, 162, 171, 171, 177, 177, 183, 183, 193, 193, 199, 199, 201, 201, 237, 237, 253, 253, 284, 284, 289, 289, 294, 294, 326, 326, 333, 333, 337, 337, 350, 350, 379, 379, 406, 406, 467, 467, 485, 485, 509, 509]}, "dispersion_cm-1": {"(ζ, 0, 0)": {"ζ = 0": [0, 0, 0, 65, 71, 72, 95, 96, 122, 135, 136, 149, 153, 163, 169, 179, 180, 186, 190, 199, 201, 205, 210, 213, 219, 238, 238, 239, 239, 251, 260, 260, 294, 294, 307, 307, 311, 314, 326, 349, 361, 372, 373, 394, 409, 410, 416, 417, 431, 432, 434, 500, 503, 510], "ζ = 1/4*": [40, 75, 87, 88, 91, 91, 103, 109, 113, 133, 141, 142, 154, 161, 165, 172, 180, 184, 185, 199, 204, 206, 212, 214, 215, 221, 221, 238, 248, 252, 263, 267, 291, 304, 306, 310, 312, 319, 323, 336, 338, 358, 358, 371, 387, 397, 413, 417, 449, 456, 462, 490, 504, 515], "ζ = 1/2": [86, 86, 106, 106, 110, 110, 121, 121, 129, 129, 135, 135, 164, 164, 167, 167, 178, 178, 193, 193, 194, 194, 197, 197, 210, 210, 242, 242, 252, 252, 261, 261, 297, 297, 311, 311, 322, 322, 326, 326, 343, 343, 347, 347, 377, 377, 408, 408, 464, 464, 485, 485, 512, 512]}, "(ζ, ζ, 0)": {"ζ = 0": [0, 0, 0, 65, 71, 72, 95, 96, 122, 135, 136, 149, 153, 163, 169, 179, 180, 186, 190, 199, 201, 205, 210, 213, 219, 238, 238, 239, 239, 251, 260, 260, 294, 294, 307, 307, 311, 314, 326, 349, 361, 372, 373, 394, 409, 410, 416, 417, 431, 432, 434, 500, 503, 510], "ζ = 1/4*": [44, 64, 76, 87, 102, 104, 107, 118, 124, 132, 143, 147, 150, 153, 161, 164, 174, 177, 186, 189, 193, 203, 205, 210, 220, 226, 227, 244, 250, 253, 262, 284, 301, 303, 306, 314, 315, 315, 324, 332, 342, 353, 356, 378, 391, 406, 417, 426, 428, 450, 469, 479, 492, 521], "ζ = 1/2": [60, 60, 76, 76, 79, 79, 101, 101, 115, 115, 138, 138, 153, 153, 155, 155, 165, 165, 171, 171, 209, 209, 213, 213, 222, 222, 235, 235, 255, 255, 303, 303, 303, 303, 311, 311, 324, 324, 327, 327, 348, 348, 403, 403, 408, 408, 415, 415, 429, 429, 462, 462, 491, 491]}, "(0, 0, ζ)": {"ζ = 0": [0, 0, 0, 65, 71, 71, 95, 95, 122, 135, 135, 149, 153, 163, 163, 179, 179, 186, 186, 190, 201, 205, 205, 210, 213, 238, 238, 239, 240, 251, 260, 260, 294, 294, 307, 307, 311, 314, 349, 361, 372, 373, 394, 409, 409, 411, 416, 416, 431, 431, 432, 435, 500, 503], "ζ = 1/4*": [15, 15, 54, 60, 60, 72, 109, 109, 109, 134, 134, 151, 160, 160, 161, 166, 172, 172, 193, 193, 197, 204, 204, 217, 224, 229, 237, 242, 242, 258, 258, 261, 286, 286, 309, 312, 313, 313, 353, 358, 370, 373, 391, 394, 407, 407, 419, 419, 430, 430, 433, 435, 500, 502], "ζ = 1/2": [23, 23, 50, 50, 89, 89, 106, 106, 123, 123, 130, 130, 156, 156, 169, 169, 180, 180, 188, 188, 195, 195, 207, 207, 232, 232, 244, 244, 253, 253, 258, 258, 278, 278, 310, 310, 316, 316, 356, 356, 368, 368, 384, 384, 406, 406, 421, 421, 429, 429, 435, 435, 500, 500]}}, "density_of_states": {"bin_width_cm-1": 40, "percent_of_modes": [0, 4, 11, 11, 14, 10, 8, 10, 11, 5, 6, 5, 5, 0]}, "mean_frequency_cm-1": 256, "mean_frequency_by_element_cm-1": {"Cu": 194, "Co": 218, "Fe": 223, "F": 277}, "debye_temperature_of_the_mean_frequency_K": 490, "widest_gap_cm-1": 0, "zero_point_energy_meV_per_atom": 47.5, "vibrational_free_energy_meV_per_atom": {"50 K": 47, "100 K": 45, "200 K": 33, "298 K": 12, "600 K": -94, "1000 K": -292}, "vibrational_entropy_J_per_K_mol_atoms": {"50 K": 1.7, "100 K": 6.5, "200 K": 16.8, "298 K": 24.9, "600 K": 41.0, "1000 K": 53.4}, "isochoric_heat_capacity_J_per_K_mol_atoms": {"50 K": 3.9, "100 K": 10.7, "200 K": 18.6, "298 K": 21.6, "600 K": 24.0, "1000 K": 24.6}, "isochoric_specific_heat_at_298_K_J_per_g_K": 0.665, "mean_on_site_force_constant_N_per_m": {"Cu": 178, "Co": 205, "Fe": 203, "F": 104}, "rms_displacement_along_one_axis_at_298_K_Å": {"Cu": 0.09, "Co": 0.087, "Fe": 0.087, "F": 0.118}, "rms_displacement_along_one_axis_at_0_K_Å": {"Cu": 0.043, "Co": 0.042, "Fe": 0.043, "F": 0.065}, "rms_displacement_by_axis_at_298_K_Å": {"Cu": {"c": 0.078, "perpendicular to c": 0.095}, "Co": {"c": 0.078, "perpendicular to c": 0.091}, "Fe": {"c": 0.08, "perpendicular to c": 0.09}, "F": {"c": 0.107, "perpendicular to c": 0.123}}}, "ground_state": {"method": "r²SCAN+U", "program": "dft", "energy_above_hull_meV_per_atom": 27, "magnetic_order": "ferrimagnetic", "kind_of_order_is_decided_in_this_method": false}, "notes_on_the_results": {"notes": ["For the interpolation, each force constant, apart from the dipoles' part, which is summed by Ewald's method, is shared among its pair's periodic images, with weights that fall as the seventh power of their distance, and the shares are then adjusted to meet Born and Huang's conditions of rotational invariance and zero stress. That leaves the modes at the superlattice's own wavevectors as they were calculated.", "The zone's boundary is listed only where a wave doubles the cell. The softest mode there has 44% of its kinetic energy on F, 22% on Co, 19% on Fe and 15% on Cu, and moves the atoms mostly perpendicular to c. F moves furthest.", "The spectrum has no gap wider than 6 cm⁻¹.", "The dispersion's lines are in the reciprocal axes of the conventional cell, and run from Γ up to the wave that doubles the primitive cell. A point with * is interpolated, which is least sure for the lowest branches, and can make a real mode imaginary, or an imaginary one real. At ζ = 0 the longitudinal modes have their shift for that direction. On a superlattice under 10 Å across, a low mode with * can be off by half or more, as one was in our test of HfVGe.", "The remaining notes are on the crystal's structure and ground state.", "The magnetic order is undecided, since the lowest states are too close to rank with confidence.", "The crystal has moments on Cu, which has no U, and in our tests on such compounds so narrow a gap in r²SCAN+U was typically a seventh of HSE06's."]}, "run_times": {"this_property": ["r²SCAN+U single point, 74 runs (spin-polarised): from 52 s (18 atoms, 512 k-points) to 29 min (36 atoms, 256 k-points) on 16 vCPUs, summing to 16 h.", "PBEsol+U single point, 6 runs (18 atoms, spin-polarised): from 15 s (32 k-points, light settings) to 56 s (256 k-points) on 4 vCPUs (Intel Xeon), summing to 3.2 min.", "PBEsol+U search for the lowest filling of the orbitals, 2 runs (18 atoms, 16 k-points, spin-polarised, light settings): 19 s to 4.0 min each on 4 vCPUs (Intel Xeon).", "PBEsol+U relaxation (18 atoms, 100 k-points, spin-polarised, 5 steps): 30 s on 16 vCPUs (Intel Xeon).", "PBEsol+U single point with band energies (18 atoms, 192 k-points, bands at 66 k-points, spin-polarised): 29 s on 16 vCPUs (Intel Xeon).", "PBEsol+U single point with band energies (18 atoms, 192 k-points, bands at 17 k-points, spin-polarised): 56 s on 4 vCPUs (Intel Xeon).", "PBEsol+U DFPT permittivity and Born charges with their ground state (18 atoms, 192 k-points, further k-points of its own for the field's response, spin-polarised): 6.8 min on 16 vCPUs (Intel Xeon).", "phonopy, phonon spectrum and thermal properties from given force constants (18 atoms): 3 s on 4 vCPUs (AMD EPYC).", "phonopy, phonon spectrum and thermal properties from given force constants (18 atoms): 18 s on 1 vCPU (Intel Xeon).", "phonopy, phonon density of states from given force constants (18 atoms): 4 s on 1 vCPU (Intel Xeon).", "phonopy, phonon dispersion from given force constants (18 atoms): 1 s on 1 vCPU (Intel Xeon).", "Together these used 262 vCPU-hours."]}}